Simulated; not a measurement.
{"step": "Co(CH3N(CH2)CH2CH2N(CH3)CH3)* → Co* + CH3N(CH2)CH2CH2N(CH3)CH3*", "covered_by": "AlCl*, 4 in the cell, or 4.4 a nm²", "face": "CoAl(110)", "about": "Part of a network of reactions for the thermal atomic layer deposition of CoAl on itself. The slab was cut from the crystal at rev-vdW-DF2's lattice (a = 2.839 Å), and is 6.2 Å thick, with its lowest 50% of atoms held and Al and Co outermost. It's the face that NiAl and RhAl have lowest in rev-vdW-DF2, and its surface energy is 5% above that of CoAl's own lowest, (210), at the middle of the film's range of chemical potentials. In rev-vdW-DF2's tests of this slab with Cl, CO and an adatom, a finer k-mesh than the energies' moved an energy of adsorption by up to 0.02 eV (0.8%), a wider cell (where the site was the same) by 0.006 eV (0.3%), and more held layers by 0.04 eV (1.9%), where the percentages are of those energies' mean size. The clean slab has no moment in rev-vdW-DF2, but r²SCAN+rVV10 has a magnetic state that is 41 meV an atom lower, which isn't used.", "method": "Plane-wave PAW DFT in our DFT code. rev-vdW-DF2 made the structures and vibrations, from starts that learned potentials proposed, and r²SCAN+rVV10, optB88-vdW and RPBE are single points on those structures. optB88-vdW is close kin to rev-vdW-DF2, so their agreement shows little. RPBE has no dispersion, so it binds large fragments too weakly, to the slab and to each other. A star marks what is adsorbed. Energies are electronic, with no zero-point energy unless they say so. PET-MAD ran with D3 dispersion. The slab is Al32Co32, with its lowest 32 atoms held, in a cell of 0.91 nm² by 27.5 Å, with a dipole correction. Its k-mesh is 2×2 shifted for structures and 3×3 shifted for energies, which are extrapolated from a Gaussian smearing of 0.2 eV. Each energy had a search for lower electronic states. rev-vdW-DF2's also tested for a magnet, and the other methods have spin only where it found one. In a bond or a structure the slab's atoms are marked (s) and the layer's (l), and z is from the slab's highest atom under the layer alone. Atoms count as bonded within 1.22 times the sum of their covalent radii plus 0.1 Å, and hollows of different stacking aren't told apart. Wavenumbers are with the slab held still, so by the reduced mass the stretch of a bond to one of its atoms is too low, by up to about half where that atom is much the lighter. The layer is held still too, so the stretch of a heavy atom's bond to one of its light atoms can be several times too low. The layer's copies are spectators, and whatever the equation names is added to them. Every structure has that same count, which stay whole on the slab but are arranged anew, and its energy is taken against the layer alone, as its own search arranged it, which needn't be the lowest way. What is added can squeeze the spectators into the rest of a small cell, which can cost more than on a wide face at this coverage. Only a metal atom that is added, bare or in a complex, may bond to spectators, and not if one of its ligands is their like. Any other bond to one counts as another species, and so as another step. Whether such a layer would form, or last at a process's temperature, isn't tested here. Each reactant and product is at its lowest found, in a cell of its own with the whole layer.", "the_layer_alone_in_rev-vdW-DF2": {"copies_by_their_bonds": {"Al to 2 Al and 2 Co": 4}}, "search": "The learned potential PET-MAD began 32 scans, tried tops in 96 further arrangements of the spectators, and refined the lowest. DFT tried 2 of its lowest paths, and a lower one may exist. Moves between sites, of the spectators too, are taken to be faster than the step.", "known_errors": ["Against 15 barriers of small molecules on Ru, Rh, Ir and NiAl, derived from measurements (three are those of functionals that match molecular beams, one of them RPBE), the mean absolute error was 0.41 eV (46% of the mean size) in rev-vdW-DF2, 0.50 (55%) in r²SCAN+rVV10, 0.35 (39%) in optB88-vdW and 0.16 (18%) in RPBE. On average rev-vdW-DF2 put the 7 from the gas 0.56 eV (77%) too low, the 5 splittings on the surface 0.29 eV (31%) too low and the 3 recombinations 0.28 eV (22%) too high. In rev-vdW-DF2, 29 differences between them of over 0.2 eV (0.87 on average) were 58% off, and 86% had the right sign. So rev-vdW-DF2 missed our pass mark (0.2 eV and 25%, with differences under 50% off and 85% right in sign). RPBE met it. Trends between faces are barely tested. No measured case had a halogen, a precursor or a large ligand, or was on Mo or a silicide.", "In all 26 whole reactions that were checked against tabulated enthalpies (of metal halides, carbonyls and RuO₄), all four methods put the way from the gaseous precursor to the film too far uphill, by a mean 1.6 to 1.9 eV a molecule (47% to 57% of the mean size). Their spread doesn't show this error, and how it's shared among the steps is unknown.", "That check is of clean faces. Among spectators only two values were checked, water's binding among O on Ru and CO's barrier to burning among O on Rh (with 0.44 of a layer, against the measured 0.5), and the mean absolute error was 0.18 eV (20% of the mean size) in rev-vdW-DF2, 0.33 (37%) in r²SCAN+rVV10, 0.18 (21%) in optB88-vdW and 0.27 (30%) in RPBE. These are too few for a pass.", "A lower arrangement may exist. A fragment that is no step's reactant has seldom had such a start.", "Of 161 random states and tops on covered faces, a search twice as long from another seed found one lower by over 0.1 eV for 29 (18%), by 1.12 eV at most, and only a higher one for 25. It found one for 1 of the 2 that had none.", "In 14 random cases with no spin in the narrower cells, VASP's r²SCAN+rVV10 gave the saddles' heights over their two ends within 0.008 eV of this program's on average (1.0% of their mean size), and 0.04 eV at worst."], "outcome": "The top is a saddle that was converged on DFT's forces, with a negative curvature along its mode. DFT relaxations from its two sides gave the structures before and after it. Those could stop at 0.05 eV/Å, so either may be a shelf and no true minimum. It's the highest point of a path of several stages, not all of which DFT followed.", "top_above_the_reactants_eV": {"covered": {"rev-vdW-DF2": 1.36, "r²SCAN+rVV10": 1.41, "optB88-vdW": 1.41, "RPBE": 1.39, "range": "0.05 eV, 4% of their mean size (0.05 eV without RPBE)"}, "clean": {"rev-vdW-DF2": 1.47, "r²SCAN+rVV10": 1.78, "optB88-vdW": 1.42, "RPBE": 1.3}}, "top_above_the_products_eV": {"covered": {"rev-vdW-DF2": 1.1, "r²SCAN+rVV10": 0.93, "optB88-vdW": 1.03, "RPBE": 1.33, "range": "0.40 eV, 36% of their mean size (0.17 eV without RPBE)"}, "clean": {"rev-vdW-DF2": 1.02, "r²SCAN+rVV10": 1.05, "optB88-vdW": 0.94, "RPBE": 0.73}}, "reaction_energy_eV": {"covered": {"rev-vdW-DF2": 0.26, "r²SCAN+rVV10": 0.48, "optB88-vdW": 0.38, "RPBE": 0.06, "range": "0.42 eV, 142% of their mean size (0.22 eV without RPBE)", "signs": "agree"}, "clean": {"rev-vdW-DF2": 0.44, "optB88-vdW": 0.48, "RPBE": 0.57}}, "rates": {"about": "By transition-state theory, at kT/h over the highest in free energy of the top and the two sides, with no tunnelling, diffusion or count of equivalent paths. Where two fragments meet, a constant is per site, and is to be multiplied by both coverages. The adsorbate's atoms vibrate harmonically on a rigid slab, with imaginary modes and those under 50 cm⁻¹ raised to that, which understates the entropy of what is loosely bound. They leave out the layer's own vibrations and the entropy of its arrangements.", "°C": [200, 300, 400], "forward": {"rev-vdW-DF2_zero_point_change_to_the_top_eV": -0.09, "rev-vdW-DF2_prefactor_over_the_top_at_300_°C_per_s": "4.1e+12", "log10_rate_constant_per_s": {"rev-vdW-DF2": [-1.0, 1.4, 3.1], "r²SCAN+rVV10": [-1.6, 0.9, 2.7], "optB88-vdW": [-1.6, 0.9, 2.7], "RPBE": [-1.4, 1.1, 2.8], "range": [0.6, 0.5, 0.4], "range_without_RPBE": [0.6, 0.5, 0.4]}}, "backward": {"rev-vdW-DF2_zero_point_change_to_the_top_eV": 0.03, "rev-vdW-DF2_prefactor_over_the_top_at_300_°C_per_s": "1.6e+12", "log10_rate_constant_per_s": {"rev-vdW-DF2": [0.2, 2.3, 3.8], "r²SCAN+rVV10": [1.9, 3.7, 5.0], "optB88-vdW": [0.9, 2.9, 4.3], "RPBE": [-2.4, 0.2, 2.0], "range": [4.3, 3.5, 3.0], "range_without_RPBE": [1.7, 1.4, 1.2]}}}, "in_rev-vdW-DF2": {"apart": {"Co(CH3N(CH2)CH2CH2N(CH3)CH3)*": "Co to 2 Al and 2 Co", "Co*": "Co to 2 Al and 1 Co; Co to a spectator's Al (×3); Co to a spectator's Cl", "CH3N(CH2)CH2CH2N(CH3)CH3*": "C to 1 Al and 2 Co; H to 1 Co; N to 1 Al"}, "along_the_path": {"before": {"eV_against_the_top_on_the_structures_mesh": -0.6, "parting_Co1–N16_Å": 2.07, "bonded": "Co to 2 Al and 1 Co; C to 1 Co; N to 1 Co; Co to a spectator's Al (×2)"}, "top": {"eV_against_the_top_on_the_structures_mesh": 0.0, "parting_Co1–N16_Å": 3.05, "bonded": "Co to 2 Al and 1 Co; C to 1 Co; N to 1 Co; Co to a spectator's Al (×2); Co to a spectator's Cl"}, "after": {"eV_against_the_top_on_the_structures_mesh": -0.22, "parting_Co1–N16_Å": 4.63, "bonded": "Co to 2 Al and 1 Co; C to 1 Co; N to 1 Co; Co to a spectator's Al (×2); Co to a spectator's Cl"}}, "at_the_top": {"bonds_to_the_slab_Å": {"Co1–Al(s)": [2.4, 2.41], "Co1–Co(s)": [2.56], "C2–Co(s)": [2.0], "N5–Co(s)": [2.15]}, "own_bonds_Å": {"C2–N5": 1.51, "N5–C6": 1.48, "N5–C10": 1.51, "C10–C13": 1.53, "C13–N16": 1.47, "N16–C17": 1.46, "N16–C21": 1.47}, "bader_charge_e": -1.06, "bader_charges_e": {"Co1": -0.8, "C2": -0.01, "N5": -0.91, "C6": 0.3, "C10": 0.24, "C13": 0.32, "N16": -0.95, "C17": 0.31, "C21": 0.32}, "work_function_eV": {"the_layer_alone": 5.86, "with_it": 4.39}, "moment_of_the_cell_μB": 1.12, "wavenumbers_cm-1": "86i 83 91 108 111 116 153 161 168 183 190 232 266 286 302 353 361 405 414 447 479 525 539 587 742 771 844 927 952 1003 1026 1029 1047 1082 1086 1123 1135 1148 1176 1206 1232 1250 1293 1331 1359 1371 1380 1386 1409 1410 1413 1424 1437 1441 1453 1455 1460 2775 2854 2859 2862 2878 2911 2927 2934 2959 2977 2994 3009 3040 3051 3089", "to_the_nearest_spectators_Å": ["Co1–Al(l) 2.48", "Co1–Al(l) 2.52", "Co1–Cl(l) 2.39", "H11–Al(l) 2.74"], "structure_Å": "Co1 0.00 0.00 1.76; C2 -4.12 -3.25 1.74; H3 -5.01 -3.51 2.33; H4 -3.32 -3.92 2.12; N5 -3.69 -1.83 2.05; C6 -4.82 -1.19 2.77; H7 -5.00 -1.71 3.73; H8 -5.75 -1.28 2.18; H9 -4.63 -0.13 2.96; C10 -2.42 -1.76 2.86; H11 -2.06 -2.79 2.96; H12 -1.68 -1.21 2.24; C13 -2.32 -1.12 4.25; H14 -3.26 -1.16 4.83; H15 -1.60 -1.74 4.80; N16 -1.77 0.25 4.23; C17 -2.80 1.25 3.95; H18 -3.13 1.16 2.90; H19 -2.37 2.25 4.08; H20 -3.67 1.16 4.62; C21 -1.12 0.56 5.50; H22 -0.33 -0.18 5.71; H23 -1.84 0.55 6.35; H24 -0.66 1.55 5.44; Al(s) 1.10 1.06 -0.10; Al(s) -0.75 -1.23 -0.17; Co(s) -1.41 1.10 -0.07; Co(s) -4.73 -3.48 -0.15; Co(s) -3.27 -1.32 0.00; Al(l) -0.32 2.45 1.72; Al(l) 1.02 -2.30 1.65; Cl(l) 1.13 -1.15 3.52; Al(l) -0.62 -4.78 1.75"}}, "notes": ["On the clean face, the saddle's mode hardly changes the reacting Co–N distance, so it's mainly another motion, such as a turn, a slide or an approach to the slab."], "doubts": ["Some of these results are doubtful; see the notes after them."], "notes_on_the_results": {"doubts": ["Co(CH3N(CH2)CH2CH2N(CH3)CH3)* has a moment, but r²SCAN+rVV10 would make the whole slab a magnet. So that method ran without spin, and its energy includes rev-vdW-DF2's change with spin, of -0.03 eV.", "Co(CH3N(CH2)CH2CH2N(CH3)CH3)* on the clean face has a moment, but r²SCAN+rVV10 would make the whole slab a magnet. So that method ran without spin, and its energy includes rev-vdW-DF2's change with spin, of -0.53 eV.", "Co* has a moment, but r²SCAN+rVV10 would make the whole slab a magnet. So that method ran without spin, and its energy includes rev-vdW-DF2's change with spin, of -0.00 eV.", "Co* on the clean face has a moment, but r²SCAN+rVV10 would make the whole slab a magnet. So that method ran without spin, and its energy includes rev-vdW-DF2's change with spin, of -0.68 eV.", "Co* on the clean face has a moment in RPBE that differs from rev-vdW-DF2's by over 2 μB, so that energy may include the slab's own magnetism.", "Co* on the clean face had the program's warning on its electronic state: unconfirmed state.", "The top has a moment, but r²SCAN+rVV10 would make the whole slab a magnet. So that method ran without spin, and its energy includes rev-vdW-DF2's change with spin, of -0.08 eV.", "The clean face's top has a moment, but r²SCAN+rVV10 would make the whole slab a magnet. So that method ran without spin, and its energy includes rev-vdW-DF2's change with spin, of -0.59 eV.", "The clean face's top had the program's warning on its electronic state: unconfirmed state."]}, "run_times": ["a search for a fragment's layers with the learned potential PET-MAD (84 atoms): 1,362 s on 16 vCPUs (AMD EPYC).", "anneals by molecular dynamics, and relaxations with a learned potential, and not DFT (72 atoms): 92 s on one shared H100.", "relaxations with a learned potential, and not DFT (72 atoms): 1 s on one shared H100.", "rev-vdW-DF2 relaxation of a slab in our DFT code, 5 runs (72 atoms): 36 to 128 s each on 16 vCPUs (AMD EPYC).", "rev-vdW-DF2 single point on a slab in our DFT code, with a search for lower electronic states, 5 runs (72 to 96 atoms): 20 to 820 s each on 16 vCPUs (AMD EPYC, Intel Xeon).", "a search for a fragment's poses with the learned potential PET-MAD (88 atoms): 568 s on 16 vCPUs (AMD EPYC).", "a search for a step's saddles with the learned potential PET-MAD, 2 runs (88 to 96 atoms): 1,660 to 2,906 s each on 16 vCPUs (AMD EPYC).", "a search for a fragment's poses among spectators with the learned potential PET-MAD (96 atoms): 628 s on 16 vCPUs (Intel Xeon).", "rev-vdW-DF2 search for a saddle and its ends in our DFT code, with the learned potential PET-MAD choosing the steps (96 atoms): 14,864 s on 16 vCPUs (Intel Xeon).", "r²SCAN+rVV10 single point on a slab in our DFT code, with a search for lower electronic states, 2 runs (72 to 96 atoms): 122 to 363 s each on 16 vCPUs (AMD EPYC, Intel Xeon).", "optB88-vdW single point on a slab in our DFT code, with a search for lower electronic states, 2 runs (72 to 96 atoms): 27 to 287 s each on 16 vCPUs (AMD EPYC).", "RPBE single point on a slab in our DFT code, with a search for lower electronic states, 2 runs (72 to 96 atoms): 25 to 795 s each on 16 vCPUs (AMD EPYC, Intel Xeon).", "rev-vdW-DF2 force constants of an adsorbate by finite differences in our DFT code, 4 runs (96 atoms): 601 to 2,199 s each on 16 vCPUs (AMD EPYC, Intel Xeon)."]}